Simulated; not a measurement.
{"formula": "BiNiPuO6", "space_group": "P-31c", "property": "relaxed structure and formation energy", "method": {"name": "r²SCAN+U (U = 2.4 eV on Ni and 1 eV on Pu)", "program": "dft", "known_error": "On 18 oxides and halides of Np and Pu in our tests, each left out of the fit of its elements' energies, it missed measured formation enthalpies by 0.04 eV per atom on average, but, partly against estimated enthalpies, it put some halides 0.05 to 0.27 too low."}, "notes": ["A learned potential took the relaxation's first steps, and DFT finished it. No distortion of lower symmetry was looked for, except any that an order of spins or orbitals brings, so the crystal may be unstable against one.", "The values with spin–orbit coupling rest on a further run, with no atom moved and the spins started along c. All the others leave it out. Without spin–orbit coupling, the formation energy of a compound of Pb or Bi is probably too low.", "The hull is built from a list of measured and predicted phases of these elements, in the same method. Most of those were relaxed by a learned potential and then loosely by DFT, which in a few left the potential's cell as it was.", "The energies of the metals with a U, and of O₂, F₂ and Cl₂, each have a shift that is fitted to measured formation enthalpies.", "The density takes Pu's mass number as 244.", "The formation energy is relative to rhombohedral Bi, Ni's fitted energy, Pu's fitted energy and O₂'s fitted energy.", "Our list of phases has no other structure of this formula, so none was compared.", "The moments on plutonium are the spins alone, without the orbital moment, which opposes the spin and is usually as large or larger. The real moments on plutonium, and their order, may be quite different, or they may vanish.", "Plutonium has no stable isotope, so this crystal is radioactive.", "Its two gaps alone don't show whether spin–orbit coupling has inverted the bands.", "The formation energy isn't corrected for spin–orbit coupling.", "In our tests on oxides, the gap in r²SCAN with a U missed measured ones by 0.5 eV on average, and was about as often too wide as too narrow.", "With spin–orbit coupling a gap in r²SCAN+U is usually too narrow, unless the bands are inverted, so it needn't be nearer the real one than the gap without.", "r²SCAN+U can choose the wrong magnetic order, or give one to a crystal that really has none."], "caution": "Some of these results are doubtful; see the notes after them.", "values": {"formation_energy_eV_per_atom": -1.767, "energy_above_hull_meV_per_atom": 114, "band_gap_eV": 1.1, "gap_is_direct": false, "least_direct_gap_eV": 1.28, "density_g_per_cm3": 8.27, "volume_Å3_per_atom": 13.55, "magnetic_order": "antiferromagnetic", "kind_of_order_is_decided_in_this_method": true, "net_moment_μB_per_formula_unit": 0.0, "band_gap_with_spin_orbit_eV": 0.82, "dimensions_of_bonding": 3, "is_polar": false, "nearest_neighbours_Å": {"Pu–O": 2.01, "Ni–O": 2.07, "Bi–O": 2.35}, "neighbours": {"Bi": "6 O at 2.35 Å [BiO₆ octahedron]", "Ni": "6 O at 2.07 Å [NiO₆ octahedron, angles 82 to 93°]", "Pu": "6 O at 2.01 Å [PuO₆ octahedron, angles 85 to 92°]", "O": "1 Pu at 2.01 Å, 1 Ni at 2.07 Å and 1 Bi at 2.35 Å"}, "shortest_distances_of_other_pairs_Å": {"Ni–Pu": 3.04, "Bi–Ni": 3.96, "Bi–Pu": 3.96}, "lowest_mixture_of_other_formulas": [{"formula": "BiO2", "space_group": "C2/c", "share_of_atoms": 0.333, "formation_energy_eV_per_atom": -1.199, "structure_is_from": "the Materials Project"}, {"formula": "PuO2", "space_group": "Fm-3m", "share_of_atoms": 0.333, "formation_energy_eV_per_atom": -3.613, "structure_is_from": "the Materials Project"}, {"formula": "Ni7O8", "space_group": "Fm-3m", "share_of_atoms": 0.238, "formation_energy_eV_per_atom": -1.166, "structure_is_from": "our own calculations"}, {"formula": "O2", "share_of_atoms": 0.095}], "energy_above_that_mixture_meV_per_atom": 114}, "structure": {"cell": {"a": 5.271, "c": 10.139}, "sites": [["Bi", "2b", 0, 0, 0], ["Ni", "2c", "1/3", "2/3", 0.25], ["Pu", "2d", "2/3", "1/3", 0.25], ["O", "12i", 0.0082, 0.36, 0.6393]], "relaxed_in": "r²SCAN+U (U = 2.4 eV on Ni and 1 eV on Pu)", "before_relaxation": {"source": "a calculated one from the Alexandria database", "space_group": "P-31c", "cell": {"a": 5.335, "c": 10.161}, "sites": [["Bi", "2b", 0, 0, 0], ["Ni", "2c", "1/3", "2/3", 0.25], ["Pu", "2d", "2/3", "1/3", 0.25], ["O", "12i", 0.0097, 0.3608, 0.6392]]}}, "notes_on_the_results": {"notes": ["Through its 6 O, Bi shares corners with 6 Ni and 6 Pu. Through its 6 O, Ni shares edges with 3 Pu, and corners with 6 Bi. Through its 6 O, Pu shares edges with 3 Ni, and corners with 6 Bi.", "Occupations of the d and f shells' natural orbitals, out of 1 for each spin, with U = 2.4 eV on Ni and 1 eV on Pu: Ni, majority 0.99 × 5 and minority 0.99 × 2, 0.98, 0.16 × 2; Pu, majority 0.99, 0.53 × 3, 0.21 × 3 and minority 0.35, 0.34 × 2, 0.21 × 2, 0.19, 0.01. These 5f orbitals are found without spin–orbit coupling, which would mix them, so the real states are combinations of them.", "The electrons with a U may settle in several states, and this is the lowest that a search found in this cell.", "The band gap is indirect, from a point near k = (0.65, −0.31, 0.08) to Γ. The least direct gap lies at a point near k = (0.65, −0.31, 0.08). Here k is in the reciprocal axes of the conventional cell."]}, "run_times": {"relaxation_and_ground_state": ["The learned potential PET-OMat, first guess at the structure, which DFT may not use (18 atoms): 9 s on 4 vCPUs (AMD EPYC).", "r²SCAN+U single point, 13 runs (18 atoms): from 24 s (75 k-points, light settings) to 2.2 min (108 k-points, spin-polarised, light settings) on 4 vCPUs (Intel Xeon), summing to 14 min.", "r²SCAN+U single point, 13 runs (spin-polarised): from 20 s (36 atoms, 54 k-points, light settings) to 75 s (36 atoms, 48 k-points, light settings) on 16 vCPUs, summing to 9.1 min.", "r²SCAN+U search for the lowest filling of the orbitals, 2 runs (18 atoms, 12 k-points, spin-polarised, light settings): 45 s to 3.0 min each on 4 vCPUs (Intel Xeon).", "r²SCAN+U relaxation, 3 runs (18 atoms, spin-polarised): from 37 s (75 k-points, 5 steps) to 3.0 min (196 k-points, 4 steps) on 16 vCPUs, summing to 5.2 min.", "r²SCAN+U single point with band energies, 3 runs (18 atoms, 196 k-points, spin-polarised): from 42 s (bands at 36 k-points) to 70 s (bands at 42 k-points) on 16 vCPUs, summing to 3.0 min.", "r²SCAN+U single point with band energies (18 atoms, 32 k-points, bands at 10 k-points, spin-polarised): 1.8 min on 4 vCPUs (Intel Xeon).", "r²SCAN+U+SOC single point with band energies, 2 runs (18 atoms, 32 k-points): 2.6 min (bands at 10 k-points) and 16 min (with a search for the band edges over many further k-points) on 16 vCPUs (Intel Xeon).", "Together these used 11 vCPU-hours."]}}